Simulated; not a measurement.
{"film": "amorphous In–Ga–Zn oxide (In:Ga:Zn = 2:1:1)", "defect": "one added H", "series": "Added H atoms in amorphous In–Ga–Zn oxide (In:Ga:Zn = 2:1:1), from site to site", "method": "Plane-wave PAW DFT in our DFT code, at the one k-point (¼, ¼, ¼) and at the film's own fixed lattice. r²SCAN found the structures, with the middle of a smooth cutoff at 330 eV in the searches and then at 540 eV. HSE06, DD-PBE0 and HISS are single points at those structures, at 510 eV. DD-PBE0 has 1/ε∞ = 0.267 of exact exchange, by the film's calculated ε∞, and HISS is a double range-separated hybrid. An even number of electrons was relaxed without spin, and then tested for a lower magnetic state in r²SCAN, but in the hybrids only at saddles with a narrow gap. \"HSE06, relaxed\" is no single point, but has each structure converged again in HSE06. At each charge DFT relaxed starting structures about the site, and for a full shell that stayed there a learned potential proposed more. The lowest form at the site was taken, which needn't be the lowest in the cell. Where hops were searched, it then settled, step by step, into any lower minimum that it reaches with its electrons kept, either over less than 0.2 eV or, if that minimum is no hop away, by a way no higher than its lowest hop. Values are for the settled form unless they say otherwise. H was searched throughout one sphere, of radius 3.5 Å about an O, so its forms lie at different places. At +1 it's a hydroxyl. At −1 it was searched as H⁻ on metal, and separately as a hydroxyl beside two electrons that metals trap within 4.2 Å of the H, and a level takes the lower of those in each method unless it says otherwise. That second search mostly began by drawing two metals together as the O between them made way. It had no learned potential, hops or settling, so how fast its form arises is unknown, and charge 0 wasn't started from it. A formation energy has the Fermi level at the conduction edge, counts O from ½O₂ and H from ½H₂ at rest, and has Kumagai and Oba's correction for a charge's images. A level (q/q′) is the Fermi level at which those charges tie. Levels are counted from the same method's conduction edge in the perfect cell, with its atoms at rest, so a negative one is in the gap and a positive one in the band. That edge is at Γ, from a 2×2×2 mesh. Electrons that spread over more than a quarter of the atoms are the band's, and give no value. Atoms' shares and charges, lengths and harmonic wavenumbers are r²SCAN's. A free energy adds the ideal gas and three modes for each atom that comes or goes, and no other change in the film's vibrations or edges. To see whether the glass itself had relaxed, each full shell's form was undone, with any missing O put back in the best of up to 25 holes. A form one hop away wasn't, and may include such a gain. It's the end of one of the lowest few hops, and others may end lower. In, Ga and Zn count as bonded to O within 2.65, 2.35 and 2.5 Å, and to H within 2.45, 2.2 and 2.25. A bond to O is broken or made if it passes that by 0.15 Å on both sides. Coordinates are in Å from the O, the vacant site, the H or the middle of two H.", "film's_making": "The film is modelled by 8 cubic, periodic and stoichiometric cells of 171 atoms, with no surface and no hydrogen of their own. A learned potential cooled each from a melt, at 10 K/ps from 1,900 to 700 K, at no pressure. r²SCAN relaxed the cells to zero pressure, though a cube keeps a shear stress of about 1 GPa, and aged them: it put a vacancy (neutral, and +2) or a proton at each O, or a hydride beside each metal atom, relaxed, undid that and relaxed again, and kept any form that was over 0.04 eV lower with no O–O or metal–metal bond. A wider search can still find lower ones. A sputtered or ALD film isn't made so, and its structure may differ.", "known_errors": "At 34 sites r²SCAN's search was repeated with twice the effort and another seed. Of their 60 forms, 49 kept their energy within 0.05 eV. Seven came out lower, by up to 0.4 eV (about 30% of r²SCAN's gap), and four higher, by up to 0.75. Forms in five compositions were relaxed again in cells eight times as large, in r²SCAN at the lower cutoff and with no new search. Some bare vacancies then gave their electrons to the band, and fell by 0.4 to 1.5 eV (30% of r²SCAN's gap or more), so the small cell can hold forms that a film wouldn't. They were all three neutral ones whose filled level lay within 0.3 eV of the conduction edge, three of 13 from there to 0.7, and seven of nine at +1 within 0.6, but none of 13 deeper forms. With electrons kept at the defect, 39 levels moved by 0.05 eV (root mean square; 4% of that gap), and 81 formation energies by 0.06, but 20 others, in which more than five atoms move over 0.5 Å, by 0.18 (15%). At the same structures, 16 r²SCAN levels differed in VASP by 0.04 eV, and 40 formation energies by 0.07 (root mean squares; 3 and 5% of the gap). From each method's conduction edge, 29 levels lay on average 0.57 eV higher in r²SCAN than in the RPA with G₀W₀'s edge, and 0.40 higher in HSE06 (19 and 14% of G₀W₀'s gap). DD-PBE0's and HISS's differed from the RPA's by 2 and 5% of it (root mean squares), though their gaps are 17% wider. Those tests were made before the hydroxyl was searched at −1. With about twice the starts its energy stayed within 0.05 eV at 17 of 24 sites, fell at six, by up to 0.3 eV (about 25% of r²SCAN's gap), and rose at one, by 0.4. A site then also starts from the whole cell's other minima, which lowered about one in eight, by a median of 0.3 eV and up to 1.2. Others may be missed by as much. In cells eight times as large, 20 forms with two electrons trapped beside one H were relaxed again too. Five of the nine whose filled level lay over r²SCAN's conduction edge or within 0.3 eV of it gave them to the band, but none of 11 deeper ones. With their electrons kept, their levels moved by 0.05 eV (root mean square; 3% of r²SCAN's gap). With the hydroxyl, 13 r²SCAN levels differed in VASP by 0.02 eV (2% of the gap), and 11 lay on average 0.57 eV over the RPA's, HSE06's 0.36 over, DD-PBE0's 0.04 under and HISS's 0.06 over (19, 12, 1 and 2% of G₀W₀'s gap). The correction for images puts its whole charge at the H, which by a model of two point charges lowers its level by about 0.02 eV.", "lab_check": "We found no measured thermodynamic level or formation energy of this defect in an amorphous film, so those and their trends with composition are unchecked. r²SCAN and HSE06 make H a shallow donor in crystalline ZnO, In₂O₃ and β-Ga₂O₃, as H or muonium is observed to be, while DD-PBE0 and HISS put its (+1/−1) level 0.3 eV under β-Ga₂O₃'s conduction edge. In dense amorphous InGaZnO₄ each method makes the lowest H⁺ stabler than the lowest H⁻ up to the conduction edge, in all eight cells, and in HSE06 no neutral atom was stable at any of 58 sites, as measured carriers and muons imply. A hydroxyl beside two trapped electrons, which was searched after that check, is stabler than the cell's lowest H⁺ at the edge in one of them in DD-PBE0 and HISS, and in none in r²SCAN or HSE06. With no bar set, H⁻'s filled level there (at the 50 or so sites where it stood out from the valence band) was on average 27% shallower in HSE06 than a measured state that grows with H but may be OH's, and 3 to 6% deeper in HISS and DD-PBE0. Five of hydrogen's harmonic wavenumbers in crystalline ZnO and In₂O₃ were 5.3% from measured ones in r²SCAN (root mean square, with the stretches' anharmonicity taken out), which just misses our bar of 5%. HSE06's gap of amorphous InGaZnO₄ is 21% under measured ones, and DD-PBE0's and HISS's are 8 to 9% over.", "cell": {"atoms": "In36 Ga18 Zn18 O99", "side_Å": 13.07, "film's_density_g/cm³": 6.1}, "site": "cell 1, site 85, an O that was chosen at random, apart from its cell's others", "cell's_gap_eV": {"r²SCAN": 1.39, "HSE06": 2.46, "DD-PBE0": 3.31, "HISS": 3.38, "HSE06, relaxed": 2.52}, "calculated_static_permittivity_in_the_correction": 13.8, "charges": [{"charge": "+1", "starting_structures": "52, of which 12 went to another place or bonding", "hydrogen_is": "a hydroxyl", "hydrogen": [{"nearest_O_Å": 0.986, "next_O_Å": 1.89, "between_those_O_Å": 2.81, "nearest_O's_metals": "In at 2.17 Å (5 O), In at 2.29 Å (6 O), In at 2.37 Å (6 O)", "Bader_charge_e": 0.6}], "from_the_chosen_site_Å": 3.41, "film's_change": {"furthest_move": "O by 0.62 Å", "move_over_0.5_Å": "2 O"}, "atoms_within_3.5_Å_xyz": "H 0.00 0.00 0.00; O -0.24 0.55 0.78; O -0.19 -1.42 -1.23; In -0.93 -1.04 2.10; Ga -2.02 -1.35 -1.06; O -2.34 0.49 -1.20; In -1.86 2.02 0.08; In 1.37 2.27 0.91; O 0.86 -2.11 1.77; O 2.55 0.58 1.48; O -2.14 -2.10 0.63; O 2.43 -1.91 -0.36; In 0.69 -3.04 -0.18; Zn 0.61 -1.17 -2.91; Ga 2.70 -1.30 1.37; O -0.19 3.38 0.15; O 2.07 2.47 -1.19", "H's_wavenumbers_cm⁻¹": [3342, 1096, 878], "formation_energy_eV": {"r²SCAN": -1.07, "HSE06": -0.92, "DD-PBE0": -0.56, "HISS": -0.63, "HSE06, relaxed": -0.87}, "of_which_the_images'_correction_in_r²SCAN_eV": 0.1, "to_add_for_a_free_energy_eV": {"for its H, against 0.05 bar of H₂": {"100 °C": 0.45}}}, {"charge": "0", "searched_without": "any start from the hydroxyl beside trapped electrons, which with one electron may be a form too, and the lowest", "starting_structures": "2, of which 2 gave electrons to the conduction band", "no_form": "r²SCAN found none here, and the hybrids weren't tried."}, {"charge": "−1", "searched_as": "H⁻ on metal", "starting_structures": "45, of which 7 went to another place or bonding and 5 gave electrons to the conduction band", "hydrogen_is": "H on metal", "hydrogen": [{"nearest_O_Å": 2.326, "its_metals": "Zn at 1.54 Å (3 O), Ga at 2.05 Å (5 O)", "Bader_charge_e": -0.42}], "from_the_chosen_site_Å": 2.72, "film's_change": {"furthest_move": "O by 1.38 Å", "move_over_0.5_Å": "2 O", "bonds_broken": "2 Zn–O", "bonds_made": "1 Zn–O"}, "atoms_within_3.5_Å_xyz": "H 0.00 0.00 0.00; Zn -0.33 -0.91 1.20; Ga -1.04 1.67 -0.58; O -0.21 0.83 -2.16; O 2.40 0.24 -0.46; In 1.44 -0.66 -2.07; O -1.78 1.62 1.20; O -2.58 0.36 -0.91; O -0.08 -0.33 3.03; O -0.04 -2.87 1.04; O -0.11 -2.05 -2.28; O 0.25 3.06 -0.17; In -1.84 -0.61 -2.57; O -2.21 -1.57 1.80; O 2.32 1.23 2.19; Ga 3.19 -1.29 0.32", "H's_wavenumbers_cm⁻¹": [1874, 726, 492], "highest_filled_Kohn–Sham_level_with_over_8%_on_H,_where_near_or_over_the_valence_edge_eV": {"r²SCAN": -1.1, "HSE06": -2.07, "DD-PBE0": -2.91, "HISS": -2.89, "HSE06, relaxed": -2.13}, "formation_energy_eV": {"r²SCAN": 1.45, "HSE06": 1.29, "DD-PBE0": 0.91, "HISS": 0.89, "HSE06, relaxed": 1.26}, "of_which_the_images'_correction_in_r²SCAN_eV": 0.1, "to_add_for_a_free_energy_eV": {"for its H, against 0.05 bar of H₂": {"100 °C": 0.3}}}, {"charge": "−1", "searched_as": "a hydroxyl beside two trapped electrons", "starting_structures": "101, of which 60 gave electrons to the conduction band, 8 went to another place or bonding and 2 trapped their charge elsewhere in the film. The structure given was relaxed from a minimum of another search in this cell", "hydrogen_is": "a hydroxyl", "hydrogen": [{"nearest_O_Å": 0.969, "next_O_Å": 2.14, "between_those_O_Å": 3.01, "nearest_O's_metals": "Zn at 1.98 Å (4 O), In at 2.36 Å (6 O)", "Bader_charge_e": 0.56}], "trapped_electrons": {"of_the_highest_filled_level": "In with 3 O has 18% (and gains 0.69 e), In with 4 O has 12% (and gains 0.41 e)", "closest_of_those_metals": "In–In at 2.81 Å, against 3.51 in the perfect film"}, "from_the_chosen_site_Å": 3.0, "film's_change": {"furthest_move": "O by 2.19 Å", "move_over_0.5_Å": "2 O and 1 In", "bonds_broken": "2 In–O and 1 Ga–O", "bonds_made": "2 In–O and 1 Zn–O"}, "atoms_within_3.5_Å_xyz": "H 0.00 0.00 0.00; O 0.56 -0.02 -0.79; O -1.93 -0.34 0.88; Zn 0.91 -1.96 -0.99; O 0.11 -2.55 0.70; In -1.19 2.06 -1.30; O -2.01 0.27 -2.09; O 2.29 1.56 0.90; Ga -1.63 -2.19 1.06; In 2.89 0.38 -0.70; In -1.60 1.09 2.38; O -0.09 -0.13 3.25; In 0.79 3.22 0.33; O 0.08 2.50 2.24; O 2.51 -1.29 -1.86", "H's_wavenumbers_cm⁻¹": [3664, 910, 639], "trapped_electrons'_Kohn–Sham_level_eV": {"r²SCAN": -0.41, "HSE06": -1.07, "DD-PBE0": -1.85, "HISS": -1.61, "HSE06, relaxed": -1.2}, "formation_energy_eV": {"r²SCAN": 1.06, "HSE06": 0.94, "DD-PBE0": 0.6, "HISS": 0.82, "HSE06, relaxed": 0.9}, "of_which_the_images'_correction_in_r²SCAN_eV": 0.1, "to_add_for_a_free_energy_eV": {"for its H, against 0.05 bar of H₂": {"100 °C": 0.44}}, "relaxed_at_+1,_in_r²SCAN_at_the_lower_cutoff": {"over_the_form_given_at_+1_eV": 0.41, "film's_furthest_atom_from_its_first_place_Å": 0.31}}], "level_(+1/−1)_from_the_conduction_edge_eV": {"r²SCAN": 1.06, "HSE06": 0.93, "DD-PBE0": 0.58, "HISS": 0.72, "HSE06, relaxed": 0.89}, "that_level_with_each_form_at_−1_eV": {"searched as H⁻ on metal": {"r²SCAN": 1.26, "HSE06": 1.1, "DD-PBE0": 0.74, "HISS": 0.76, "HSE06, relaxed": 1.06}, "searched as a hydroxyl beside two trapped electrons": {"r²SCAN": 1.06, "HSE06": 0.93, "DD-PBE0": 0.58, "HISS": 0.72, "HSE06, relaxed": 0.89}}, "stable_charge_at_the_conduction_edge,_before_any_hop": {"r²SCAN": "+1", "HSE06": "+1", "DD-PBE0": "+1", "HISS": "+1", "HSE06, relaxed": "+1"}, "those_methods_agree_on_it": true, "repeats": [{"method": "Exact exchange with RPA correlation in our DFT code, on r²SCAN's orbitals, with a screening cutoff of 200 eV and at the same k-point and structures. The program warns of so coarse a mesh, but in one InGaZnO₄ cell a 2×2×2 one moved a level and two barriers by under 0.01 eV (about 1% of a barrier). The gap and the edge are G₀W₀'s, on r²SCAN, with a 2×2×2 mesh and a screening cutoff of 100 eV, and the images' correction is r²SCAN's.", "cell's_gap_eV": 2.82, "level_(+1/−1)_with_the_first_form_at_−1,_from_the_conduction_edge_eV": 0.68}], "notes": ["In the second form at −1, the film doesn't go back once the defect is undone, but in r²SCAN stays 0.12 eV over where it began."], "note_on_the_runs": "A run of rough relaxations has up to four, with the time of all and the steps of the longest.", "run_times": ["rough r²SCAN relaxations of a search, in our DFT code, 31 runs (171 to 172 atoms): 54 to 592 s each on 8 vCPUs (AMD EPYC).", "relaxations with a learned potential, and not DFT, 2 runs (172 atoms): 8 s each on one shared H100.", "r²SCAN relaxation and single point, in our DFT code, 4 runs (171 to 172 atoms): 176 to 451 s each on 8 vCPUs (AMD EPYC, Intel Xeon).", "single points in HSE06, DD-PBE0, HISS, with the search for lower states, in our DFT code, 3 runs (171 to 172 atoms): 39 to 45 s each on one H200.", "HSE06 relaxation and single point, in our DFT code, 3 runs (171 to 172 atoms): 22 to 34 s each on one H200.", "r²SCAN force constants by finite differences, in our DFT code, 3 runs (172 atoms): 216 to 496 s each on 8 vCPUs (AMD EPYC).", "the molecule H₂ in each method, in our DFT code (2 atoms): 179 s on 8 vCPUs (AMD EPYC).", "rough r²SCAN relaxations of a search, in our DFT code, 28 runs (171 to 172 atoms): 145 to 2,537 s each on 4 vCPUs (AMD EPYC, Intel Xeon).", "single points in HSE06, DD-PBE0, HISS, with the search for lower states, in our DFT code (172 atoms): 42 s on one H100.", "HSE06 relaxation and single point, in our DFT code (172 atoms): 26 s on one H100.", "single point with r²SCAN, then GW, in our DFT code (171 atoms): 50 s on one H200.", "single point with r²SCAN, then the RPA, in our DFT code, 2 runs (172 atoms): 92 to 95 s each on one H200.", "r²SCAN relaxation and single point, in our DFT code (171 atoms): 13 s on one H200.", "single points in r²SCAN, HSE06, DD-PBE0, HISS, with the search for lower states, in our DFT code (171 atoms): 138 s on one H200.", "single points in HSE06, with the search for lower states, in our DFT code (171 atoms): 36 s on one H200."]}